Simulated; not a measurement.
{"formula": "Na2MgAlF7", "space_group": "Imma", "property": "barrier to an ion's migration", "of": {"ion": "Na", "charge": 1, "mechanism": "vacancy", "path": "the easiest that leads in all three directions"}, "method": {"name": "r²SCAN in a supercell, on paths from nudged elastic bands in the learned potential PET-MAD", "program": "The DFT code, with UPET 0.3.1 and ASE 3.30 for the paths", "known_error": "For vacancies of singly charged cations in eleven crystals in our tests, plain r²SCAN missed measured barriers by 0.1 eV on average, and at worst by 0.3 eV."}, "notes": ["The barrier is the least energy, above the lowest form of one isolated vacancy, at which the hops that were found join into one network in three directions. The energy to make the vacancy, its binding to other defects, and zero-point motion are left out.", "The supercell has 88 atoms and repeats every 10.1 Å, with the crystal's lattice held. The vacancy is made by removing Na⁺, against a uniform background charge, so no polaron goes with it.", "The potential's own figures and the size corrections come from structures that the learned potential PET-MAD relaxed and DFT didn't. The potential was trained on r²SCAN, and has no notion of charge.", "Each energy has its own size correction, for the strain between the defect and its periodic copies, which the potential finds in a cell of 176 atoms.", "An element's sites are numbered in the order in which the structure lists them.", "The search follows a limited number of forms and hops, and can miss a lower path.", "Fixed settings of the search for hops, unless a run says otherwise: BFGS relaxes the defect's forms to 0.015 eV/Å or for 150 steps, whichever comes first. Each hop is first relaxed halfway along, in up to 5 of the roomiest ways past the atoms in between. Only hops that may bear on a barrier, and a few more, get a band, by one of those ways. Another way gets one only if its middle lies below that band's top, so a lower way can be missed. A band starts with 5 to 9 images between its ends, and has springs of 1 eV/Å² and the improved tangent. FIRE moves it to 0.3 eV/Å or for 25 steps, and then, with its top image climbing and looser limits for the others, to 0.04 eV/Å or for 80 steps. A band that passes a resting place is split there. A top image that hasn't settled is then moved on its own, by BFGS. A hop is given up if its ends relax to other places, if over 0.12 eV/Å is left on its top image, or if an atom jumps over 2.2 Å between images. In a larger cell BFGS relaxes each form and saddle to 0.01 eV/Å or for 110 steps, with a saddle kept from moving along its unstable mode, or along its band if none is found. It counts as lost there if its fastest atom's distance to one of its 4 nearest neighbours changes by over 0.3 Å. Any band still running 120 minutes into the search is stopped, and so is any relaxation at 180 minutes.", "Fixed settings of the denser bands in PET-MAD: up to 12 hops that still have no saddle, and may decide the easiest path or the barrier that was asked for, get such bands from two starts, and keep the lower. Those have 7 to 35 images between their ends, whatever number the run has set, and springs of 5 eV/Å². FIRE moves them whole for up to 250 steps, and only then do their top images climb, by BFGS. They are given up 220 minutes into the search, and in this potential the search's other two limits on time are 180 minutes longer than usual.", "Fixed settings of DFT's correction of a hop: it takes up to 10 quasi-Newton steps, which start from the potential's force constants and move no atom over 0.2 Å. They end once the next is predicted to change the energy by under 0.02 eV, or 0.06 after the last that is allowed, and that change is added. A saddle whose first forces reach 0.15 eV/Å (rms) is also tested by a step off it, if any step is left.", "The remaining notes are on the crystal's structure and ground state.", "The gap of a halide in r²SCAN is typically 25 to 35% too narrow, by our tests."], "caution": "Some of these results are doubtful; see the notes after them.", "values": {"barrier_in_all_three_directions_eV": 0.58, "hops_calculated_in_DFT": [{"between": "Na2 and Na1", "length_Å": 3.55, "direction": "along ⟨111⟩", "saddle_above_the_lowest_form_eV": 0.58}], "neighbours_of_the_moving_ion": {"at_the_limiting_saddle": "3 F at 2.08 to 2.32 Å, 2 more F at 2.58 to 2.66 Å and 2 Al at 3.03 to 3.52 Å", "nearest_other_atom_there": "Mg at 3.12 Å", "nearest_F_there_had_they_not_moved": "1.64 to 2.32 Å", "nearest_F_when_it_is_on_its_lattice_site": "6 at 2.21 to 2.53 Å"}, "size_correction_in_the_barrier_eV": -0.01, "by_the_learned_potential_alone": {"barrier_in_all_three_directions_eV": 0.51, "energies_along_the_limiting_hop_without_size_correction_eV": [0.01, 0.08, 0.33, 0.52, 0.41, 0.26, 0.21], "limiting_hop_bows_by_Å": 0.0}}, "structure": {"cell": {"a": 7.027, "b": 9.977, "c": 7.299}, "sites": [["Na", "4a", 0, 0, 0], ["Na", "4c", 0.25, 0.25, 0.25], ["Mg", "4d", 0.25, 0.25, 0.75], ["Al", "4b", 0, 0, 0.5], ["F", "4e", 0, 0.25, 0.8638], ["F", "8h", 0, 0.0867, 0.2784], ["F", "16j", 0.186, 0.1125, 0.569]], "relaxed_in": "r²SCAN", "starting_structure": "a measured one from the Crystallography Open Database"}, "ground_state": {"method": "r²SCAN", "program": "dft", "energy_above_hull_meV_per_atom": 0, "magnetic_order": "none"}, "notes_on_the_results": {"notes": ["As the potential relaxes it, without DFT, the vacancy is lowest at Na2. It is 0.23 eV higher at Na1.", "For the vacancy, DFT's energy is that of a structure which the potential relaxed and DFT didn't, since DFT's forces on it were already small.", "On the potential's vacancy and saddle, r²SCAN found forces of 0.03 eV/Å (rms). Relaxing the saddle in r²SCAN moved atoms by up to 0.08 Å. That took 1 step for the saddle.", "Of 4 candidate hops, the potential has a finished band for 2. With no correction for the cell's size, it has the limiting hop's top at 0.52 eV. The lowest hop that this calculation left to the potential is one from Na2 to Na2, of 3.51 Å along a, with its top at 0.37 eV. Those with no finished band include one from Na1 to Na1, of 4.99 Å along b, whose roughly relaxed middle lies at 1.59 eV.", "The easiest path, which crosses the crystal along a, takes 0.38 eV, by a calculation that rests partly on structures which only the potential relaxed.", "In the supercell the potential has 0.37 eV for the saddle that limits its own easiest path, and on the same structures, with no atom moved, a second potential, PET-OMat, has 0.35 eV."]}, "run_times": {"this_property": ["The learned potential PET-MAD, relaxations and nudged elastic bands for a vacancy's hops, then single points of the smaller cell in PET-OMat (87 atoms, at least 2 paths, minima and saddles relaxed again with 175 atoms): 5.3 min on 16 vCPUs (AMD EPYC).", "The learned potential PET-MAD, finite-difference Hessian to precondition DFT's steps, 2 runs (87 atoms): 96 s to 1.7 min each on 4 vCPUs (AMD EPYC).", "r²SCAN single point, 3 runs (87 atoms, 1 k-point, charged cell): 13 to 15 s each on 4 vCPUs (AMD EPYC), summing to 43 s.", "Together these used 1.7 vCPU-hours."]}}